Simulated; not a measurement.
{"formula": "Sc3VO6", "space_group": "R-3", "property": "lattice thermal conductivity", "of": {"temperature_K": 600}, "method": {"name": "the phonons' Boltzmann equation with three-phonon, four-phonon and isotope scattering but none by spins, and wave-like tunnelling between branches, on forces from r²SCAN+U", "program": "The DFT code, phono3py 4.13 and FourPhonon 1.3, with our own scripts for the force constants", "known_error": "Our test against measurement left out runs that failed such a check."}, "notes": ["Those differ slightly, which adds to the error of any difference between the runs, and can by itself fail a check.", "The crystal is taken as perfectly ordered, and any mixing of its elements on one kind of site, as in a solid solution, would usually lower the conductivity, and greatly if their masses differ widely.", "The forces are those of the ferromagnetic state that was calculated, at 0 K. Heat that the spins carry is left out, and so is their scattering of phonons. That scattering would lower the lattice's part, above all where the spins are disordered. In our test at 300 K, MnF₂, MnO and MnTe, and NiO and Fe₂O₃ with a U, came out at 0.7 to 1.4 times their measured conductivities, but Cr₂O₃ at 3.4 times.", "An element's sites are numbered in the order in which the structure lists them.", "Wavevectors q are in the reciprocal axes of the conventional cell.", "The remaining notes are on the crystal's structure and ground state.", "In our tests on oxides, the gap in r²SCAN with a U missed measured ones by 0.5 eV on average, and was about as often too wide as too narrow.", "r²SCAN+U can choose the wrong magnetic order, or give one to a crystal that really has none."], "caution": "Some of these results are doubtful; see the notes after them.", "values": {"conductivity_W_per_m_K": null}, "structure": {"cell": {"a": 8.818, "c": 10.244}, "sites": [["Sc", "18f", 0.0427, 0.2678, 0.2046], ["V", "3a", 0, 0, 0], ["V", "3b", 0, 0, 0.5], ["O", "18f", 0.0243, 0.2101, 0.4002], ["O", "18f", 0.027, 0.1873, 0.8768]], "relaxed_in": "r²SCAN+U (U = 1 eV on V)", "starting_structure": "a calculated one from the Alexandria database"}, "ground_state": {"method": "r²SCAN+U", "program": "dft", "energy_above_hull_meV_per_atom": 3, "magnetic_order": "ferromagnetic", "kind_of_order_is_decided_in_this_method": false}, "notes_on_the_results": {"notes": ["The conductivity isn't settled, since the fitted force constants miss the harmonic forces by 9.5%, where the limit is 5%. That is a failure of the fit, which in a magnet or a metal can come of the electrons changing their state as the atoms move.", "The fitted force constants miss the cubic forces by 32.9%, where the limit is 25%. That is a failure of the fit, which in a magnet or a metal can come of the electrons changing their state as the atoms move. The solution itself came to 4.59 W/(m K), as a mean over directions. That and the figures below may be far off, and count as no values. The force constants were fitted to the forces in 70 randomly displaced supercells, with Born charges found by perturbation theory with PBEsol+U, on the crystal as relaxed in that, with a U of 2.4 eV on V.", "By direction, the solution came to 4.72 W/(m K) in the plane of a and b, and 4.32 along c.", "The heat capacity is 3.34 MJ/(m³ K). In displacements as large as classical thermal motion's, the cubic forces are 21% of the harmonic ones. The strongest bonds set that figure, which says little of a loosely held atom. Over all the modes, most of which carry little heat, the phonons' widths are on average 3.4% of their frequencies. Four-phonon collisions make 16% of the scattering of those that carry the heat.", "Half of the heat is carried by phonons below 99 cm⁻¹, and nine tenths below 260, in a spectrum that reaches 716. Half is carried by free paths of over 11 nm, in modes that hold 1.0% of the heat capacity. Half is carried by phonons that are faster than 4.2 km/s, and half by those that live longer than 2.1 ps. These medians follow whichever modes still carry the heat, so more scattering can raise them.", "By frequency, in steps of 50 cm⁻¹ from zero, the shares of the heat are 19, 31, 21, 12, 5, 4 and 3%, with 5% above 350. By branch, counted from the lowest at each wavevector, the first 6 carry 23, 23, 25, 4, 2 and 2%, and the other 54 together 20%.", "These are the 8 modes with the largest shares of the heat on this mesh of 375 wavevectors, each with its number of equivalent wavevectors, its frequency, speed and lifetime, and their joint share: branch 3 at q = (1/5, 0, 0), ×6, 72 cm⁻¹, 8.1 km/s, 5.2 ps, 5.6%; branch 3 at q = (0, 1/5, 1/5), ×6, 89 cm⁻¹, 8.1 km/s, 4.5 ps, 3.8%; branch 2 at q = (1/5, 0, 0), ×6, 40 cm⁻¹, 4.6 km/s, 9.5 ps, 3.2%; branch 3 at q = (1/5, 0, 1/5), ×6, 87 cm⁻¹, 7.9 km/s, 3.5 ps, 2.9%; branch 3 at q = (0, 0, 1/5), ×2, 50 cm⁻¹, 7.6 km/s, 12 ps, 2.8%; branch 1 at q = (1/5, 0, 0), ×6, 36 cm⁻¹, 4.2 km/s, 9.3 ps, 2.7%; branch 2 at q = (1/5, 0, 1/5), ×6, 50 cm⁻¹, 4.6 km/s, 7.3 ps, 2.0%; branch 2 at q = (0, 0, 1/5), ×2, 28 cm⁻¹, 4.3 km/s, 26 ps, 1.9%. The modes nearest Γ also stand for the longer waves that the mesh misses, so their shares, and those of the lowest frequencies, depend on the mesh. The four-phonon rates are sampled at random, so the lifetime and share of a mode that is scattered mostly that way can be far off.", "It would be 16% higher without four-phonon scattering, the same with one isotope of each element, and the same by relaxation times, which treat every collision as resisting the flow. Tunnelling between modes gives 24% of it, or 1.1 W/(m K), which is left out of the shares of the heat above. Our own correction for the longest sound waves, which phono3py's mesh samples poorly, gives 10% of the conductivity. In grains of 100 nm, whose walls scatter every phonon, it is 4.00 W/(m K), or 87% as much. Of the heat in those grains, tunnelling aside, half is carried below 115 cm⁻¹ and nine tenths below 282, and the lowest three branches carry 66%. With the bulk crystal's tunnelling, the conductivity within such a grain is 4.18 W/(m K) along a, 4.18 along b and 3.62 along c. Tunnelling isn't calculated again for the mean values without four-phonon scattering, with one isotope of each element and in grains, but is held at 1.1 W/(m K).", "By the fitted force constants, the lowest optical mode at Γ is 162 cm⁻¹, with 52% of its kinetic energy on Sc, 31% on O (18% on O2 and 14% on O1) and 17% on V (11% on V1); and the lowest mode of the waves that double the cell, at q = (1/2, 0, 1/2), is 107 cm⁻¹, with 51% of its kinetic energy on Sc, 31% on O (23% on O1) and 18% on V (18% on V2).", "A separate calculation of its harmonic spectrum, by frozen waves, found no imaginary mode at its own wavevectors.", "The remaining notes are on the crystal's structure and ground state.", "The magnetic order is undecided, since the lowest states are too close to rank with confidence.", "The gap depends on the order: in r²SCAN+U and on the same k-points, another state, with opposed spins and no net moment, has a gap that is 0.17 eV wider."]}, "run_times": {"this_property": ["Drawing of randomly displaced supercells: 2 s on 4 vCPUs (AMD EPYC).", "r²SCAN+U single point, 56 runs (spin-polarised): from 40 s (60 atoms, 2×2×2 k-mesh) to 8.8 min (100 atoms, 6 k-points) on 16 vCPUs, summing to 2.5 h.", "r²SCAN+U single point, 10 runs (spin-polarised): from 2.5 min (60 atoms, 2×2×2 k-mesh) to 23 min (100 atoms, 6 k-points) on 4 vCPUs, summing to 74 min.", "r²SCAN+U single point, 7 runs (spin-polarised): from 6 s (80 atoms, 2×2×2 k-mesh) to 12 s (100 atoms, 18 k-points) on one H100 GPU, summing to 56 s.", "r²SCAN+U single point, with its SCF unconverged (60 atoms, 2×2×2 k-mesh, spin-polarised): 9.1 min on 4 vCPUs (AMD EPYC 9R45).", "r²SCAN+U single point (60 atoms, 2×2×2 k-mesh, spin-polarised): 8.7 min on 16 vCPUs (AMD EPYC).", "PBEsol+U single point, 6 runs (20 atoms, spin-polarised): from 9 s (3×3×3 k-mesh, light settings) to 40 s (48 k-points) on 4 vCPUs, summing to 2.3 min.", "PBEsol+U search for the lowest filling of the orbitals, 3 runs (20 atoms, spin-polarised, light settings): from 16 s (16 k-points) to 11 min (3×3×3 k-mesh) on 4 vCPUs (AMD EPYC), summing to 12 min.", "PBEsol+U relaxation, 3 runs (20 atoms, spin-polarised): from 23 s (54 k-points, 6 steps) to 69 s (48 k-points, 16 steps) on 16 vCPUs (AMD EPYC), summing to 1.9 min.", "PBEsol+U relaxation (20 atoms, 48 k-points, spin-polarised, 21 steps): 6.1 min on 4 vCPUs (Intel Xeon 6975P-C).", "PBEsol+U single point with band energies, 2 runs (20 atoms, 168 k-points, spin-polarised): 94 s (bands at 60 k-points) and 2.0 min (bands at 176 k-points) on 4 vCPUs.", "PBEsol+U DFPT permittivity and Born charges with their ground state (20 atoms, 108 k-points, 144-point k-mesh for the field's response in a reduced basis, spin-polarised): 3.0 min on one H100 GPU.", "phono3py and FourPhonon, phonon Boltzmann transport with three-phonon scattering and randomly sampled four-phonon processes, after a fit of force constants to given forces (20 atoms, 375 three-phonon q-points): 4.5 min on 16 vCPUs (Intel Xeon).", "Together these used 51 vCPU-hours and 3.9 min of an H100."]}}